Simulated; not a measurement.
{"material": "amorphous SiO₂/largely crystalline HfO₂ with an oxide layer of 75% Zr and 25% Ti", "family": "dipole layers between amorphous silica and largely crystalline hafnia", "design": {"dopant": "Zr", "codopant": "Ti", "share": 25}, "added_cations_1e14_per_cm2": {"Ti": 1.81, "Zr": 5.44}, "method": "Learned potentials made this structure. NEP89 quenched the two films, and PET-MAD relaxed them, and then, with every mass set to 25 u, melted the middle of the stack at 5000 K, held it at 3200 K for 4.5 ps, cooled it to 1400 K in 9 ps and then to 100 K, and relaxed it. r²SCAN at 500 eV (PAW, Γ point, dipole correction) then relaxed it for up to 12 steps, towards 0.12 eV/Å. Atoms tagged 0 stayed where the potentials put them, and those tagged 2 moved as one body. The undoped stacks' and crystalline oxides' values were calculated beforehand in the DFT code, with the same PAW files. A threshold shift is the vacuum step of a blank, which is the same stack with a layer of HfO₂, less this stack's.", "check_against_measurements": "This method missed its check: for six elements, differences between mean shifts were 0.32 V off, where 0.25 was allowed and predicting no change gives 0.44. That supports a large change's direction, and not its size. The other quantities are unchecked. Measured with Ti alone, in other stacks: about +0.25 V for 1 nm of its oxide (Maeng et al., Applied Physics Letters 96, 082905, 2010). No measured shift was compared for Zr.", "limits": "There is no silicon channel, gate metal or fixed charge, and the layer was put at the interface by hand. The potentials have no explicit long-range electrostatics. PET-MAD's energies favour large dipoles more than r²SCAN's do, so it probably exaggerates differences between layers. The slab's free faces can set its gap. The melt's height is fixed by an assumed volume for each oxide, which the added thickness mostly repeats.", "note": "This is one small glass. Its step scatters from glass to glass by 0.6 to 1.2 V, depending on the layer, so only the mean of many is a prediction. A state's shares are as the DFT code divides it among the atoms, and another division would give other shares.", "zero_of_the_shifts": "The blank only adds HfO₂ to HfO₂, which should shift nothing, yet its vacuum step lies 0.26 ± 0.05 V from that of the stack with no layer, for an unknown cause. So the zero of these shifts is unsure by about that much, and those from the blank were mostly more negative than the measured ones. This layer's mean shift is negative from the blank and positive from the stack with no layer, so the calculation doesn't show which way it moves a threshold.", "threshold_shift_of_all_cells_V": {"mean": -0.047, "standard_error": 0.061, "cells": 127, "mean_from_the_stack_with_no_layer": 0.218}, "r2SCAN": {"vacuum_step_hafnia_less_silica_eV": -0.427, "slab_gap_eV": 2.697, "highest_filled_state_shares": {"O": 0.96, "Si": 0.0, "Hf": 0.04, "Zr": 0.0, "Ti": 0.0}, "lowest_empty_state_shares": {"O": 0.2, "Si": 0.0, "Hf": 0.05, "Zr": 0.0, "Ti": 0.74}, "threshold_shift_V": -0.457, "largest_force_left_eV_per_angstrom": 0.071, "dopants": {"Ti": {"effective_coordination_number": 4.35, "oxygen_bond_angstrom": 1.882, "share_of_its_oxygens_on_Si": 0.1, "share_of_its_oxygens_on_Hf": 0.7}, "Zr": {"effective_coordination_number": 5.09, "oxygen_bond_angstrom": 2.077, "share_of_its_oxygens_on_Si": 0.44, "share_of_its_oxygens_on_Hf": 0.4}}, "Si_O_Si_bridges": 44, "oxygens_on_one_Si": 9, "O_O_bonds": 0}, "structure_from_the_learned_potentials": {"cell_angstrom": [10.5, 10.5, 29.0], "elements": "O Si O O O O Si O O O Si O O Si O O Si Si Si O O Si O O O Si Si O Si O O O Si O O Si Si O O Si O Si O Si O O O O Si Si O O Si O O Si O O Si O O O O O O O Si O O O Si O O O Hf O O O O O Hf O O Hf O O Hf O O O Hf O O O Hf O O O Hf O Hf O O O O O O O O O O O Hf O O Hf Hf Hf O O Hf O O Hf Hf Hf Hf Hf Hf Hf O O O Hf Hf Hf O O O O O O Hf O O Zr Zr O O O O O Zr O Ti O O O Zr O O Zr O Zr Ti O O O", "tags": "010010001011001101110100101100110100100110001000000100100001011101101111112212221112112212212112212111222112122222112122222121222111111121111212111111111111111111111111", "positions_angstrom": [[7.891, 5.193, 6.339], [9.41, 1.938, 10.398], [6.822, 0.282, 8.069], [1.609, 0.13, 8.019], [1.784, 2.026, 10.236], [0.536, 1.276, 5.898], [8.693, 3.921, 7.003], [8.406, 7.182, 8.04], [3.212, 8.838, 11.782], [0.491, 7.145, 7.932], [9.035, 4.774, 10.013], [7.892, 1.851, 9.873], [2.058, 3.404, 5.389], [9.74, 7.282, 8.979], [9.961, 6.064, 10.019], [7.128, 8.948, 9.916], [4.563, 2.6, 8.278], [2.375, 7.47, 11.678], [4.69, 5.594, 11.539], [7.608, 4.946, 10.703], [5.439, 8.671, 7.772], [3.406, 0.786, 14.098], [3.94, 5.146, 5.25], [1.858, 6.798, 5.66], [4.687, 6.072, 9.993], [4.308, 0.776, 5.949], [7.648, 5.807, 12.086], [9.874, 9.394, 14.699], [6.03, 9.64, 8.922], [7.02, 7.79, 5.866], [5.666, 9.302, 12.748], [3.808, 0.666, 12.502], [7.302, 1.797, 8.335], [9.654, 8.612, 9.884], [4.41, 7.724, 5.504], [0.564, 7.515, 6.336], [8.366, 8.72, 10.894], [9.622, 7.086, 5.708], [4.414, 2.258, 5.2], [2.794, 3.362, 10.589], [2.288, 10.326, 14.761], [1.221, 1.483, 8.822], [6.127, 2.892, 8.375], [3.434, 6.524, 5.986], [8.91, 5.17, 12.946], [3.928, 3.719, 7.323], [5.436, 10.142, 5.592], [4.317, 1.161, 7.54], [8.194, 6.815, 6.46], [3.628, 3.622, 5.734], [8.135, 2.38, 7.051], [4.8, 0.639, 14.909], [0.884, 2.815, 6.318], [3.536, 6.479, 7.596], [10.149, 1.265, 9.15], [1.424, 10.497, 6.397], [8.848, 4.271, 8.564], [2.868, 0.084, 5.661], [5.616, 8.594, 6.155], [9.846, 3.549, 10.705], [0.703, 9.109, 6.079], [8.259, 7.266, 11.649], [2.507, 4.674, 9.602], [4.951, 10.07, 10.148], [10.112, 3.799, 6.23], [4.042, 2.624, 9.769], [3.22, 6.088, 9.186], [1.507, 2.741, 7.834], [6.047, 5.863, 12.403], [8.739, 9.643, 12.156], [4.486, 9.842, 11.745], [2.337, 7.169, 10.056], [4.942, 0.956, 18.275], [7.325, 8.099, 16.535], [10.124, 0.661, 22.27], [8.377, 10.045, 21.984], [3.176, 0.461, 20.042], [6.625, 9.723, 23.795], [8.375, 7.322, 21.791], [8.372, 2.072, 21.784], [1.065, 2.479, 15.776], [2.072, 7.775, 15.994], [6.648, 0.384, 20.128], [4.873, 8.576, 23.372], [0.358, 9.747, 17.509], [2.734, 2.286, 14.389], [1.373, 8.577, 23.376], [1.373, 4.799, 21.986], [4.967, 7.949, 15.335], [4.873, 10.046, 21.981], [8.373, 3.323, 23.37], [3.709, 8.92, 17.87], [8.374, 4.797, 21.984], [10.27, 5.089, 19.982], [7.182, 6.985, 18.185], [3.125, 2.03, 23.74], [3.128, 7.282, 23.748], [6.759, 5.804, 20.144], [6.624, 5.91, 22.275], [8.827, 2.559, 18.93], [6.89, 1.783, 18.438], [10.396, 2.057, 14.144], [4.871, 4.798, 21.985], [6.62, 7.282, 23.743], [6.623, 2.031, 23.738], [7.648, 7.674, 14.006], [1.329, 2.474, 19.157], [4.87, 7.323, 21.788], [5.186, 6.119, 17.997], [4.871, 2.072, 21.784], [10.12, 2.029, 23.743], [1.373, 10.047, 21.983], [3.123, 0.661, 22.269], [1.37, 7.325, 21.794], [6.817, 2.476, 16.639], [8.24, 9.482, 19.867], [8.375, 8.575, 23.374], [1.565, 4.628, 19.142], [3.122, 9.723, 23.796], [1.37, 2.074, 21.786], [4.872, 3.323, 23.37], [10.125, 9.722, 23.799], [10.121, 7.28, 23.752], [1.212, 5.798, 16.004], [10.123, 5.913, 22.278], [8.373, 4.386, 19.693], [1.372, 3.325, 23.372], [6.625, 0.66, 22.268], [3.122, 5.913, 22.277], [4.951, 4.863, 19.613], [9.914, 0.124, 20.13], [10.107, 6.733, 15.292], [8.224, 0.121, 18.07], [2.122, 9.638, 16.643], [3.887, 7.042, 16.68], [10.322, 1.242, 18.521], [6.623, 4.471, 23.798], [6.366, 8.498, 19.382], [6.393, 3.382, 19.518], [1.062, 4.315, 14.454], [3.189, 5.517, 15.37], [10.123, 4.47, 23.8], [4.825, 9.849, 19.455], [3.121, 4.471, 23.8], [8.224, 5.333, 18.021], [8.906, 9.321, 16.606], [10.436, 3.548, 12.824], [3.417, 6.309, 12.366], [9.804, 1.532, 11.888], [4.149, 4.054, 11.709], [2.096, 6.073, 17.842], [5.036, 3.599, 14.298], [9.689, 7.64, 13.633], [10.07, 1.482, 16.548], [6.362, 8.793, 14.47], [7.661, 2.027, 13.525], [8.877, 8.119, 18.569], [1.825, 3.687, 12.038], [8.98, 0.565, 13.627], [7.506, 10.32, 15.06], [0.964, 7.449, 12.476], [6.2, 2.084, 14.846], [2.307, 1.259, 17.11], [3.268, 4.211, 13.741], [3.107, 1.79, 18.712], [3.668, 3.505, 18.697], [0.896, 4.029, 17.064], [3.122, 5.493, 20.187]]}, "structure_after_r2SCAN": {"cell_angstrom": [10.5, 10.5, 29.0], "elements": "O Si O O O O Si O O O Si O O Si O O Si Si Si O O Si O O O Si Si O Si O O O Si O O Si Si O O Si O Si O Si O O O O Si Si O O Si O O Si O O Si O O O O O O O Si O O O Si O O O Hf O O O O O Hf O O Hf O O Hf O O O Hf O O O Hf O O O Hf O Hf O O O O O O O O O O O Hf O O Hf Hf Hf O O Hf O O Hf Hf Hf Hf Hf Hf Hf O O O Hf Hf Hf O O O O O O Hf O O Zr Zr O O O O O Zr O Ti O O O Zr O O Zr O Zr Ti O O O", "tags": "010010001011001101110100101100110100100110001000000100100001011101101111112212221112112212212112212111222112122222112122222121222111111121111212111111111111111111111111", "positions_angstrom": [[7.891, 5.193, 6.339], [9.408, 1.938, 10.362], [6.822, 0.282, 8.069], [1.609, 0.13, 8.019], [1.786, 2.023, 10.226], [0.536, 1.276, 5.898], [8.693, 3.921, 7.003], [8.406, 7.182, 8.04], [3.208, 8.863, 11.74], [0.491, 7.145, 7.932], [9.02, 4.787, 10.008], [7.882, 1.849, 9.872], [2.058, 3.404, 5.389], [9.74, 7.282, 8.979], [9.969, 6.061, 10.012], [7.126, 8.941, 9.894], [4.563, 2.6, 8.278], [2.385, 7.49, 11.646], [4.696, 5.616, 11.502], [7.594, 4.958, 10.691], [5.439, 8.671, 7.772], [3.408, 0.808, 14.011], [3.94, 5.146, 5.25], [1.858, 6.798, 5.66], [4.694, 6.096, 9.96], [4.308, 0.776, 5.949], [7.639, 5.839, 12.069], [9.885, 9.402, 14.601], [6.03, 9.64, 8.922], [7.02, 7.79, 5.866], [5.674, 9.334, 12.678], [3.817, 0.71, 12.417], [7.302, 1.797, 8.335], [9.666, 8.63, 9.854], [4.41, 7.724, 5.504], [0.564, 7.515, 6.336], [8.372, 8.733, 10.855], [9.622, 7.086, 5.708], [4.414, 2.258, 5.2], [2.796, 3.371, 10.563], [2.289, 10.315, 14.611], [1.221, 1.483, 8.822], [6.127, 2.892, 8.375], [3.434, 6.524, 5.986], [8.915, 5.211, 12.903], [3.928, 3.719, 7.323], [5.436, 10.142, 5.592], [4.317, 1.161, 7.54], [8.194, 6.815, 6.46], [3.628, 3.622, 5.734], [8.135, 2.38, 7.051], [4.794, 0.662, 14.828], [0.884, 2.815, 6.318], [3.536, 6.479, 7.596], [10.136, 1.299, 9.091], [1.424, 10.497, 6.397], [8.848, 4.271, 8.564], [2.868, 0.084, 5.661], [5.616, 8.594, 6.155], [9.823, 3.548, 10.685], [0.703, 9.109, 6.079], [8.268, 7.269, 11.57], [2.52, 4.679, 9.568], [4.947, 10.089, 10.108], [10.112, 3.799, 6.23], [4.035, 2.606, 9.764], [3.221, 6.098, 9.172], [1.507, 2.741, 7.834], [6.039, 5.901, 12.372], [8.742, 9.64, 12.117], [4.482, 9.865, 11.7], [2.333, 7.179, 10.029], [4.919, 0.955, 18.09], [7.253, 8.159, 16.364], [10.086, 0.717, 22.053], [8.339, 10.101, 21.766], [3.144, 0.484, 19.84], [6.587, 9.779, 23.578], [8.337, 7.377, 21.574], [8.334, 2.128, 21.566], [1.06, 2.504, 15.687], [2.03, 7.786, 15.815], [6.616, 0.389, 19.936], [4.836, 8.632, 23.155], [0.329, 9.771, 17.376], [2.73, 2.3, 14.317], [1.335, 8.633, 23.159], [1.335, 4.855, 21.768], [4.934, 7.942, 15.178], [4.835, 10.102, 21.763], [8.335, 3.379, 23.152], [3.661, 8.925, 17.698], [8.336, 4.852, 21.766], [10.231, 5.114, 19.78], [7.136, 6.985, 17.984], [3.087, 2.086, 23.522], [3.09, 7.338, 23.531], [6.728, 5.842, 19.928], [6.586, 5.966, 22.057], [8.794, 2.578, 18.755], [6.863, 1.793, 18.28], [10.481, 2.046, 14.026], [4.833, 4.854, 21.767], [6.582, 7.338, 23.526], [6.585, 2.087, 23.52], [7.635, 7.649, 13.892], [1.3, 2.483, 18.951], [4.832, 7.379, 21.571], [5.162, 6.119, 17.796], [4.833, 2.128, 21.566], [10.082, 2.085, 23.525], [1.335, 10.103, 21.766], [3.085, 0.717, 22.051], [1.332, 7.381, 21.576], [6.815, 2.498, 16.488], [8.201, 9.468, 19.698], [8.337, 8.631, 23.157], [1.536, 4.643, 18.975], [3.084, 9.779, 23.579], [1.332, 2.13, 21.569], [4.834, 3.379, 23.152], [10.087, 9.778, 23.582], [10.083, 7.336, 23.534], [1.172, 5.832, 15.872], [10.085, 5.969, 22.06], [8.336, 4.409, 19.498], [1.334, 3.381, 23.154], [6.587, 0.716, 22.051], [3.084, 5.969, 22.059], [4.92, 4.878, 19.423], [9.881, 0.115, 19.946], [10.042, 6.777, 15.226], [8.204, 0.133, 17.909], [2.08, 9.633, 16.491], [3.846, 7.058, 16.537], [10.272, 1.257, 18.374], [6.585, 4.527, 23.58], [6.334, 8.516, 19.175], [6.364, 3.405, 19.322], [1.037, 4.346, 14.35], [3.17, 5.523, 15.254], [10.085, 4.526, 23.582], [4.793, 9.861, 19.28], [3.084, 4.527, 23.582], [8.188, 5.338, 17.818], [8.894, 9.319, 16.483], [10.435, 3.558, 12.765], [3.421, 6.329, 12.318], [9.855, 1.492, 11.812], [4.17, 4.076, 11.661], [2.072, 6.104, 17.686], [5.052, 3.586, 14.196], [9.685, 7.656, 13.539], [10.046, 1.503, 16.396], [6.37, 8.784, 14.401], [7.759, 2.093, 13.438], [8.839, 8.115, 18.377], [1.84, 3.699, 11.985], [9.029, 0.586, 13.561], [7.5, 10.352, 14.922], [0.971, 7.454, 12.432], [6.233, 2.072, 14.706], [2.308, 1.252, 16.92], [3.281, 4.21, 13.677], [3.095, 1.806, 18.515], [3.642, 3.526, 18.5], [0.849, 4.076, 16.937], [3.098, 5.519, 19.982]]}, "run_times": ["melt and quench of 2 cells with the learned potential PET-MAD, 64 runs (168 atoms): 2,771 to 4,837 s each on 4 vCPUs (AMD EPYC, Intel Xeon).", "r²SCAN relaxation, 128 runs (168 atoms): 106 to 725 s each on 16 vCPUs (AMD EPYC, Intel Xeon).", "HSE06 single point, 4 runs (168 atoms): 511 to 561 s each on 16 vCPUs (AMD EPYC)."]}